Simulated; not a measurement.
{"formula": "MnIr", "space_group": "P4/mmm", "property": "phonon spectrum", "method": {"name": "harmonic phonons by finite displacements in r²SCAN", "program": "The DFT code for the forces and phonopy 4.13 for the interpolation, with our own scripts for the force constants and sums", "known_error": "In our tests on crystals that r²SCAN makes magnetic metals, the highest optical frequency at Γ, without any longitudinal shift, was typically 4% from the measured one and at worst 19% (12 crystals), but it gave a stable ferromagnet (hcp Co) a large imaginary mode in two programs."}, "notes": ["The force constants are from frozen waves at 8 distinct wavevectors, on a superlattice that is at least 7 Å across.", "The electrons are smeared by 0.15 eV, which weakens any anomaly that comes from the Fermi surface.", "On a superlattice under 10 Å across the displacements may be off by 5% or more, since it has few of the long waves on which they rest.", "The sums over the modes are given whether or not the crystal survives to each temperature, and leave out anharmonicity, thermal expansion, the electrons' part and the spins' part.", "The k-points can move a metal's low modes far: in our tests a denser mesh raised one by half in one metal, and made a large imaginary one real in another.", "An instability that the Fermi surface causes between the calculated wavevectors could be missed, as could a weak one to a uniform strain.", "The Debye temperature is that of a Debye spectrum with the same mean frequency, and can lie far from the usual one, which rests on the sound waves.", "The dispersion's lines are in the reciprocal axes of the conventional cell, and run from Γ up to the wave that doubles the primitive cell. A point with * is interpolated, which is least sure for the lowest branches, and can make a real mode imaginary. On a superlattice under 10 Å across, a low mode with * can be off by half or more, as one was in our test of HfVGe.", "The values leave out spin–orbit coupling.", "The remaining notes are on the crystal's structure and ground state.", "r²SCAN can give a metal moments that are too large, or that the real one lacks, and can choose the wrong order.", "r²SCAN's large moments on Mn made several metals' volumes over 5% too large in our tests."], "values": {"has_imaginary_modes": false, "highest_frequency_cm-1": 289, "optical_frequencies_at_gamma_cm-1": [201, 201, 240], "frequencies_at_zone_boundary_cm-1": {"R": [92, 116, 124, 179, 245, 257], "Z": [99, 99, 115, 213, 213, 289], "X": [118, 124, 178, 207, 257, 269], "A": [126, 165, 165, 249, 249, 262], "M": [141, 141, 148, 234, 247, 247]}, "dispersion_cm-1": {"(ζ, 0, 0)": {"ζ = 0": [0, 0, 0, 201, 201, 240], "ζ = 1/8*": [48, 49, 72, 202, 212, 242], "ζ = 1/4*": [87, 89, 131, 204, 236, 248], "ζ = 3/8*": [111, 115, 166, 206, 255, 259], "ζ = 1/2": [118, 124, 178, 207, 257, 269]}, "(ζ, ζ, 0)": {"ζ = 0": [0, 0, 0, 201, 201, 240], "ζ = 1/8*": [66, 68, 96, 208, 216, 244], "ζ = 1/4": [113, 115, 148, 224, 240, 247], "ζ = 3/8*": [137, 140, 151, 240, 240, 248], "ζ = 1/2": [141, 141, 148, 234, 247, 247]}, "(0, 0, ζ)": {"ζ = 0": [0, 0, 0, 201, 201, 240], "ζ = 1/8*": [40, 40, 51, 203, 203, 246], "ζ = 1/4*": [72, 72, 89, 207, 207, 263], "ζ = 3/8*": [93, 93, 109, 211, 211, 281], "ζ = 1/2": [99, 99, 115, 213, 213, 289]}}, "density_of_states": {"bin_width_cm-1": 20, "percent_of_modes": [0, 0, 1, 2, 5, 15, 14, 12, 2, 2, 11, 9, 23, 4, 0]}, "mean_frequency_cm-1": 179, "mean_frequency_by_element_cm-1": {"Mn": 227, "Ir": 131}, "debye_temperature_of_the_mean_frequency_K": 344, "widest_gap_cm-1": 0, "zero_point_energy_meV_per_atom": 33.4, "vibrational_free_energy_meV_per_atom": {"50 K": 33, "100 K": 30, "200 K": 14, "298 K": -14, "600 K": -140, "1000 K": -367}, "vibrational_entropy_J_per_K_mol_atoms": {"50 K": 2.2, "100 K": 9.2, "200 K": 22.1, "298 K": 31.1, "600 K": 47.9, "1000 K": 60.5}, "isochoric_heat_capacity_J_per_K_mol_atoms": {"50 K": 5.7, "100 K": 14.8, "200 K": 21.5, "298 K": 23.3, "600 K": 24.5, "1000 K": 24.8}, "isochoric_specific_heat_at_298_K_J_per_g_K": 0.189, "mean_on_site_force_constant_N_per_m": {"Mn": 172, "Ir": 212}, "rms_displacement_along_one_axis_at_298_K_Å": {"Mn": 0.059, "Ir": 0.054}, "rms_displacement_along_one_axis_at_0_K_Å": {"Mn": 0.038, "Ir": 0.027}, "rms_displacement_by_axis_at_298_K_Å": {"Mn": {"c": 0.056, "perpendicular to c": 0.06}, "Ir": {"c": 0.058, "perpendicular to c": 0.051}}}, "structure": {"cell": {"a": 2.739, "c": 3.613}, "sites": [["Mn", "1a", 0, 0, 0], ["Ir", "1d", 0.5, 0.5, 0.5]], "relaxed_in": "r²SCAN", "starting_structure": "a measured one from the Crystallography Open Database"}, "ground_state": {"method": "r²SCAN", "program": "dft", "energy_above_hull_meV_per_atom": 0, "magnetic_order": "antiferromagnetic"}, "notes_on_the_results": {"notes": ["The zone's boundary is listed only where a wave doubles the cell. The softest mode there has 85% of its kinetic energy on Ir and 15% on Mn, and moves the atoms mostly along c. Ir moves furthest.", "The spectrum has no gap wider than 6 cm⁻¹.", "The forces are those of its calculated antiferromagnetic order at 0 K."]}, "run_times": {"this_property": ["r²SCAN single point (4 atoms, 4,704 k-points, spin-polarised): 27 s on 4 vCPUs (AMD EPYC).", "r²SCAN single point, 12 runs (spin-polarised): from 48 s (4 atoms, 4,704 k-points) to 7.6 min (8 atoms, 2,352 k-points) on 16 vCPUs, summing to 40 min.", "phonopy, phonon spectrum and thermal properties from given force constants (2 atoms): 1 s on 4 vCPUs (Intel Xeon).", "phonopy, phonon density of states from given force constants (2 atoms): 1 s on 4 vCPUs (Intel Xeon).", "phonopy, phonon dispersion from given force constants (2 atoms): 1 s on 4 vCPUs (Intel Xeon).", "Together these used 11 vCPU-hours."]}}